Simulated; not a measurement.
{"formula": "La2Ag3AuSn4", "space_group": "P-4m2", "property": "optical response and colour of a metal", "method": {"name": "r²SCAN", "program": "dft", "known_error": "In our tests on 21 metals, its reflectance near 633 nm missed the measured one by 4 percentage points in the median, but by 19 to 28 in copper, TiN and AuAl₂, and in an earlier test by 38 in VN."}, "notes": ["The spectrum is that of independent particles, without local fields or spin–orbit coupling. The free electrons' damping isn't calculated, but taken as 0.1 eV. The transitions between bands are smeared by 0.1 eV, and their lifetimes, which would smooth peaks and dips, are left out.", "A reflectance is a flat surface's at normal incidence, and the colour is that of its mirror reflection in daylight. They and ε are means over polarisations. The film is free-standing and has that mean ε, and the sunlight is AM1.5G. The sphere is far smaller than the wavelength, and a value for a range is a mean over photon energy.", "r²SCAN puts the filled d bands of Ag too high, so any transitions from them begin too low, in a true metal by some tenths of an eV. r²SCAN misplaces the f levels of La, so the transitions from or to them are unreliable.", "The lowest plasmon is taken as the first energy at which ε₁ rises through zero with an ε₂ under 2, or under 5 if that zero is sharp. The strongest peak of energy loss can lie far higher. Over 8 eV ε₁ often grazes zero, so the plasmon can be many eV wide, and another zero could have counted. Its energy hasn't been tested against measurement."], "structure": {"cell": {"a": 4.62, "c": 11.521}, "sites": [["La", "2g", 0, 0.5, 0.2365], ["Ag", "1a", 0, 0, 0], ["Ag", "2g", 0, 0.5, 0.6389], ["Au", "1b", 0.5, 0.5, 0], ["Sn", "1c", 0.5, 0.5, 0.5], ["Sn", "1d", 0, 0, 0.5], ["Sn", "2g", 0, 0.5, 0.8687]], "relaxed_in": "r²SCAN", "starting_structure": "a calculated one from the Alexandria database"}, "values": {"unscreened_plasma_energy_of_free_electrons_eV": 4.05, "least_unscreened_plasma_energy_over_polarisations_eV": 3.27, "polarisation_of_plasmon_and_onset": "across c", "lowest_plasmon_eV": 11.85, "interband_onset_eV": null, "reflectance_percent": {"450 nm": 54, "550 nm": 54, "633 nm": 54, "650 nm": 54}, "permittivity_at_633_nm": {"ε1": -0.76, "ε2": 19}, "interband_ε2": {"0.5 eV": 53, "0.75 eV": 27, "1 eV": 24, "1.25 eV": 24, "1.5 eV": 23, "2 eV": 19, "3 eV": 13, "5 eV": 6.0}, "plasmonic_quality_−ε1/ε2_at_633_nm": 0.04, "colour_CIELAB": {"L*": 78, "a*": 0, "b*": 0, "C*": 0}, "sunlight_absorbed_by_an_opaque_piece_percent": 42, "daylight_through_a_10_nm_film_percent": 24, "width_of_hyperbolic_range_eV": 0.0, "absorption_of_a_small_sphere_in_water_um2_per_um3": {"400 to 700 nm": 16, "700 to 1350 nm": 5.9}, "mean_interband_ε2_from_800_to_2500_nm": 27}, "ground_state": {"method": "r²SCAN", "program": "dft", "energy_above_hull_meV_per_atom": 30, "magnetic_order": "none"}, "notes_on_the_results": {"notes": ["The free electrons' plasma energy is 4.05 eV (4.4 across c and 3.3 along c). The plasmon is given for light polarised across c, where the crystal conducts best. With the transitions between bands, the lowest plasmon lies at 11.85 eV, where that polarisation's ε₁ rises through zero and ε₂, with the free electrons' part, is 0.92.", "For light polarised across c, the ε₂ of the transitions between bands is already over 1 at 0.3 eV, the lowest energy that is looked at, so no onset is given. A clear window, in which it stays under 1 just above the plasmon, is looked for only where the plasmon lies under 5 eV.", "At 633 nm, by axis, ε is −2.1 + 20i across c and 1.8 + 19i along c. Depending on the polarisation, it reflects 56% across c and 51% along c, a contrast of 5 points.", "The absorption of a small sphere of it in water has no strong, clear peak between 0.5 and 5 eV, but rises to 86 μm² per μm³ by 5 eV. The sphere's plasmon needs ε₁ near −3.5 and a small ε₂.", "From 1.00 eV to 2.52 eV, ε₁ is negative for one polarisation and positive for another. But to count as hyperbolic it has to be larger in size than ε₂ in both, and no such range is 0.05 eV wide. Within that stretch it comes nearest at 1.14 eV, where ε is −7.4 + 28i across c and 5.0 + 18i along c."]}, "run_times": {"this_property": ["r²SCAN single point with independent-particle optics (10 atoms, 256 k-points, 128-point k-mesh for the optics, 171 bands, k·p interpolation between the k-points): 2.2 min on 4 vCPUs (AMD EPYC)."]}}